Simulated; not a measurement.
{"formula": "Tl2SrO4", "space_group": "Pnma", "property": "orbital make-up of the electronic states", "method": {"name": "r²SCAN, with Löwdin's projections of the states", "program": "our DFT code", "known_error": "In our tests on 61 crystals, our DFT code and VASP agreed within 0.05 eV on a centre and 1 point on a share nine times in ten, but another choice of orbitals often changes a share by 10 to 60% of itself, and typically moves a centre by 0.1 eV, or by 0.3 for an early metal's d and 0.7 for a metal's p."}, "notes": ["Our DFT code projects the states on free atoms' orbitals, made orthogonal by Löwdin's method, and our own script averages over energy, so counts and shares are approximate.", "A shell's centre is the mean energy of the middle 80% of its filled states, over all its element's atoms, and its marks are the means around their 10% and 90% points. Its count includes its share of the bonds, so a formally empty shell has one too.", "What a shell has below the lowest energy that is counted, as in the 2s bands of N, O and F, is left out, so its count can be short.", "Energies are from the valence-band top, and states are counted down to −12 eV, or −17 for Tl 6s. A shell may have gaps between its marks, so its centre is a mean and needn't be a level. Weight in a distant band can pull a mark far out, and the centre too.", "The shares of the highest filled and the lowest empty state are means over any states that are degenerate with them. Those within 0.3 eV can differ, since a flatter band nearby can outweigh that state.", "The rest of the states lies in shells that aren't named, such as most elements' outer s, or in no orbital, as between the atoms. At the lowest empty state it is so large that the named shells are a poor description. Most metals' empty p shells aren't projected on, so their neighbours' counts and shares take in part of that weight.", "The empty d shell of Sr is projected on for the shares, and not for the counts.", "The d shell of Sr is wide enough to take in part of the neighbours' states, so its weight in the filled states can be too high.", "These states are calculated without spin–orbit coupling, which would split Tl 6p."], "caution": "The crystal's structure or ground state is in some doubt; see the notes after the results.", "values": {"filled_shells": {"Tl 6s": {"electrons_per_atom": 0.8, "centre_eV": -5.15, "lower_mark_eV": -5.8, "upper_mark_eV": -4.1}, "Tl 6p": {"electrons_per_atom": 0.7, "centre_eV": -2.69, "lower_mark_eV": -5.0, "upper_mark_eV": -1.5}, "O 2p": {"electrons_per_atom": 5.0, "centre_eV": -1.84, "lower_mark_eV": -4.8, "upper_mark_eV": -0.5}}, "shares_within_0.3_eV_of_the_valence_band_top_percent": {"O 2p": 91, "Sr 4d": 1, "Tl 6p": 1, "the rest": 8}, "shares_within_0.3_eV_of_the_conduction_band_bottom_percent": {"Tl 6s": 30, "O 2p": 30, "Tl 6p": 2, "Sr 4d": 1, "the rest": 37}, "shares_of_the_highest_filled_state_percent": {"O 2p": 91, "the rest": 9}, "shares_of_the_lowest_empty_state_percent": {"Tl 6s": 32, "O 2p": 23, "Tl 6p": 2, "Sr 4d": 1, "the rest": 43}}, "structure": {"cell": {"a": 10.076, "b": 3.43, "c": 11.767}, "sites": [["Tl", "4c", 0.0769, 0.25, 0.3907], ["Tl", "4c", 0.0789, 0.25, 0.8917], ["Sr", "4c", 0.246, 0.25, 0.1514], ["O", "4c", 0.0864, 0.25, 0.5745], ["O", "4c", 0.2883, 0.25, 0.8211], ["O", "4c", 0.3748, 0.25, 0.5233], ["O", "4c", 0.4817, 0.25, 0.2795]], "relaxed_in": "r²SCAN", "starting_structure": "a measured one from the Crystallography Open Database"}, "ground_state": {"method": "r²SCAN", "program": "our DFT code", "energy_above_hull_meV_per_atom": 0, "magnetic_order": "none"}, "notes_on_the_results": {"notes": ["The remaining notes are on the crystal's structure and ground state.", "Only estimates put some other structures of this formula higher, so one may still be lower. They rest partly on a stored DFT result in ABINIT's r²SCAN, shifted by a fit to the scale of our DFT code's r²SCAN, and partly on a structure that a learned potential relaxed, and DFT didn't.", "In r²SCAN, a gap as narrow as this crystal's is often half the real one, or less."]}, "run_times": {"this_property": ["Our DFT code, r²SCAN single point with density of states, 2 runs (28 atoms, 81 k-points, 480-point k-mesh for the density of states): 51 to 53 s each on 16 vCPUs (AMD EPYC).", "Of these, the runs added for the analysis of the shells (methods run: r²SCAN) used 14 vCPU-minutes.", "Of these, the runs added for the analysis of the band edges (methods run: r²SCAN) used 14 vCPU-minutes.", "A calculation may also rest on runs that weren't added for it."]}}